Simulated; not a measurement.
{"formula": "Ca3Th2UN6", "space_group": "C2/m", "property": "Bader charges", "method": {"name": "r²SCAN, with Bader's analysis of the density", "program": "our DFT code", "known_error": "In our tests on over 100 crystals, our DFT code's and VASP's mean charges of an element differed by 0.01 e in the median, and by about 0.3 e at most, in perchlorates, where our DFT code's match a calculation with all the electrons."}, "notes": ["A Bader charge is not an oxidation state: in a salt it's usually smaller, and in an alloy it also counts how the atoms share the space.", "Our own script averages the atoms' charges, and gives any maximum of the density on a bond between two like atoms of a non-metal or metalloid to those atoms.", "Electrons between the atoms, as in an electride, count as an atom's unless the density has a maximum there.", "The values leave out spin–orbit coupling.", "The remaining notes are on the crystal's structure and ground state.", "A partly filled 5f shell has several states in r²SCAN, and a calculation can end in one that is up to 0.1 eV per atom above the lowest, with another gap and another ranking of the magnetic orders. In our tests, r²SCAN's volumes for metals with moments on uranium ran from 4% too small to 7% too large. In our tests against measurement, r²SCAN bound U₂N₃ too strongly, by 0.12 to 0.15 eV per atom, though it had UN's formation energy right.", "r²SCAN can give a metal moments that are too large, or that the real one lacks, and can choose the wrong order."], "caution": "The crystal's structure or ground state is in some doubt; see the notes after the results.", "values": {"mean_charges_e": {"Ca": 1.43, "Th": 2.24, "U": 2.26, "N": -1.84}, "mean_basin_volumes_Å3": {"Ca": 12.9, "Th": 19.4, "U": 16.6, "N": 16.5}}, "structure": {"cell": {"a": 6.236, "b": 10.816, "c": 6.092, "beta": 109.92}, "sites": [["Ca", "2a", 0, 0, 0], ["Ca", "4g", 0, 0.3377, 0], ["Th", "4h", 0, 0.167, 0.5], ["U", "2d", 0, 0.5, 0.5], ["N", "4i", 0.2593, 0, 0.7175], ["N", "8j", 0.2304, 0.3433, 0.7213]], "relaxed_in": "r²SCAN", "starting_structure": "a calculated one from the Alexandria database"}, "ground_state": {"method": "r²SCAN", "program": "our DFT code", "energy_above_hull_meV_per_atom": 37, "magnetic_order": "antiferromagnetic"}, "notes_on_the_results": {"notes": ["The remaining notes are on the crystal's structure and ground state.", "The ground state's moments on uranium are the spins alone, without the orbital moments that spin–orbit coupling brings. The real moments on uranium, and their order, may be quite different, and in many such metals they vanish.", "The ground state's Fermi level lies about 0.5 eV above a gap of about 0.6 eV, with 2 electrons between them for every 24 atoms. DFT can miss strong correlation in the 5f bands of uranium, so the real states at the Fermi level may be quite different."]}, "run_times": {"this_property": ["Our DFT code, r²SCAN single point with Bader charges (24 atoms, 256 k-points, spin-polarised): 6.8 min on 16 vCPUs (Intel Xeon)."]}}